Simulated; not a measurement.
{"formula": "ZnNiMnO(PO4)2", "space_group": "Pnma", "property": "relaxed structure and formation energy", "method": {"name": "r²SCAN+U (U = 2.4 eV on Ni and 1.7 eV on Mn)", "program": "dft", "known_error": "On oxides and halides with a U in our tests, it missed measured formation enthalpies by 0.03 eV per atom and volumes by 1% on average. Its competing phases and elements may have used any of our builds. Put on one zero, their energies agreed within 0.13 meV per atom in nine of ten, but about one magnetic run in fifty ended in another state."}, "notes": ["A learned potential took the relaxation's first steps, and DFT finished it. No distortion of lower symmetry was looked for, except any that an order of spins or orbitals brings, so the crystal may be unstable against one.", "The hull is built from a list of measured and predicted phases of these elements, in the same method. Most of those were relaxed by a learned potential and then loosely by DFT, which in a few left the potential's cell as it was.", "The energies of the metals with a U, and of O₂, F₂ and Cl₂, each have a shift that is fitted to measured formation enthalpies.", "A label such as P1 counts that element's sites, in the structure's order.", "The formation energy is relative to hcp Zn, Ni's fitted energy, Mn's fitted energy, black P (measured enthalpies usually start from red P or else from white P, which lies higher) and O₂'s fitted energy.", "In our tests on oxides, the gap in r²SCAN with a U missed measured ones by 0.5 eV on average, and was about as often too wide as too narrow.", "r²SCAN+U can choose the wrong magnetic order, or give one to a crystal that really has none."], "caution": "Some of these results are doubtful; see the notes after them.", "values": {"formation_energy_eV_per_atom": -2.067, "energy_above_hull_meV_per_atom": 50, "band_gap_eV": 1.43, "gap_is_direct": true, "least_direct_gap_eV": 1.43, "density_g_per_cm3": 4.03, "volume_Å3_per_atom": 11.34, "magnetic_order": "ferrimagnetic", "kind_of_order_is_decided_in_this_method": false, "net_moment_μB_per_formula_unit": 1.0, "dimensions_of_bonding": 3, "is_polar": false, "nearest_neighbours_Å": {"P–O": 1.51, "Mn–O": 1.73, "Ni–O": 1.95, "Zn–O": 1.98}, "neighbours": {"Zn": "4 O (1 at 1.98, 2 at 2.01 and 1 at 2.15 Å) [ZnO₄, with angles of 82, 107, 117 and 127°]", "Ni": "6 O (2 at 1.95, 2 at 2.11 and 2 at 2.14 Å) [NiO₆ octahedron, angles 77 to 103°]", "Mn": "6 O (5 at 1.73 to 1.89 and 1 at 2.15 Å) [MnO₆ octahedron, uneven bonds, angles 73 to 99°]", "P1 and P2": "4 O at 1.51 to 1.57 Å", "O1": "1 P at 1.56 Å, 2 Ni at 2.14 Å and 1 Zn at 2.15 Å", "O2": "1 Mn at 1.73 Å and 2 Ni at 1.95 Å", "O3": "1 P at 1.57 Å, 1 Zn at 1.98 Å and 1 Mn at 2.15 Å", "O4, O5 and O6": "1 P at 1.51 to 1.54 Å and 1 Mn at 1.87 to 1.89 Å (P–O–Mn 98 to 152°)", "O7": "1 P at 1.54 Å, 1 Zn at 2.01 Å and 1 Ni at 2.11 Å"}, "shortest_distances_of_other_pairs_Å": {"Ni–Ni": 3.06, "Zn–Ni": 3.13, "Ni–Mn": 3.31, "Zn–Mn": 3.6}, "lowest_mixture_of_other_formulas": [{"formula": "ZnNiP2O7", "space_group": "P2_1/c", "share_of_atoms": 0.786, "formation_energy_eV_per_atom": -2.194, "structure_is_from": "the Materials Project"}, {"formula": "MnO2", "space_group": "P4_2/mnm", "share_of_atoms": 0.214, "formation_energy_eV_per_atom": -1.836, "structure_is_from": "the Materials Project"}], "energy_above_that_mixture_meV_per_atom": 50}, "structure": {"cell": {"a": 13.95, "b": 6.117, "c": 7.443}, "sites": [["Zn", "4c", 0.1666, 0.25, 0.1931], ["Ni", "4a", 0, 0, 0], ["Mn", "4c", 0.1113, 0.25, 0.6657], ["P", "4c", 0.2934, 0.25, 0.5894], ["P", "4c", 0.4414, 0.25, 0.1384], ["O", "4c", 0.0123, 0.25, 0.1989], ["O", "4c", 0.0483, 0.25, 0.8653], ["O", "4c", 0.2114, 0.25, 0.4454], ["O", "4c", 0.2356, 0.25, 0.7662], ["O", "4c", 0.4966, 0.25, 0.9638], ["O", "8d", 0.1262, 0.5549, 0.6525], ["O", "8d", 0.1442, 0.5432, 0.0795]], "relaxed_in": "r²SCAN+U (U = 2.4 eV on Ni and 1.7 eV on Mn)", "before_relaxation": {"source": "a calculated one from the Alexandria database", "space_group": "Pnma", "cell": {"a": 14.197, "b": 6.177, "c": 7.596}, "sites": [["Zn", "4c", 0.1657, 0.25, 0.1957], ["Ni", "4a", 0, 0, 0], ["Mn", "4c", 0.1108, 0.25, 0.664], ["P", "4c", 0.2927, 0.25, 0.5887], ["P", "4c", 0.4429, 0.25, 0.1404], ["O", "4c", 0.0129, 0.25, 0.1976], ["O", "4c", 0.0454, 0.25, 0.8648], ["O", "4c", 0.2113, 0.25, 0.4463], ["O", "4c", 0.2351, 0.25, 0.7633], ["O", "4c", 0.4976, 0.25, 0.9685], ["O", "8d", 0.1248, 0.5563, 0.6543], ["O", "8d", 0.1452, 0.5437, 0.0792]]}}, "notes_on_the_results": {"notes": ["Through its 4 O, Zn shares edges with 2 Ni, and corners with 1 Mn and 4 P. Through its 6 O, Ni shares edges with 2 Zn and 2 Ni, and corners with 2 Mn and 4 P. Through its 6 O, Mn shares an edge with 1 P, and corners with 1 Zn, 2 Ni and 3 P. Through its 4 O, P1 shares an edge with 1 Mn, and corners with 3 Zn and 2 Ni. Through its 4 O, P2 shares corners with 1 Zn, 2 Ni and 3 Mn.", "No other structure of this formula was found to lie lower.", "The magnetic order is undecided, since the lowest states are too close to rank with confidence.", "The gap depends on the order: in r²SCAN+U and on the same k-points, another state, with opposed spins and no net moment, has a gap that is 0.15 eV wider.", "Occupations of the d shells' natural orbitals, out of 1 for each spin, with U = 1.7 eV on Mn and 2.4 eV on Ni: Ni, majority 1.00 × 3, 0.99, 0.98 and minority 1.00 × 2, 0.99, 0.17, 0.10; Mn, majority 0.99 × 3, 0.46, 0.41 and minority 0.34, 0.30, 0.19, 0.17, 0.12.", "The band gap is direct, at Γ. Both edges of the gap belong to the majority spin."]}, "run_times": {"relaxation_and_ground_state": ["The learned potential PET-OMat, first guess at the structure, which DFT may not use (56 atoms): 15 s on 4 vCPUs (AMD EPYC).", "r²SCAN+U single point, 36 runs (spin-polarised): from 9 s (56 atoms, 18 k-points, light settings) to 2.1 min (112 atoms, 32 k-points) on 16 vCPUs, summing to 20 min.", "r²SCAN+U single point (56 atoms, 18 k-points, light settings): 50 s on 4 vCPUs (Intel Xeon).", "r²SCAN+U relaxation, 3 runs (spin-polarised): from 30 s (56 atoms, 18 k-points, 7 steps) to 2.5 min (112 atoms, 8 k-points, 8 steps) on 16 vCPUs, summing to 3.5 min.", "r²SCAN+U single point with band energies, 2 runs (56 atoms, 64 k-points, spin-polarised): 32 s (bands at 4 k-points) and 57 s (bands at 37 k-points) on 16 vCPUs (AMD EPYC).", "Together these used 6.7 vCPU-hours."]}}